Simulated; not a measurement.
{"formula": "Mg2HgSe3", "space_group": "Cc", "property": "surface energy and band edges", "of": {"face": "(1 0 1)", "terminations": ["Mg2HgSe3, with Mg2HgSe3 at 2.12 Å beneath it as cut", "Mg2HgSe3, with Mg2HgSe3 at 2.12 Å beneath it as cut"]}, "method": {"name": "r²SCAN+rVV10 on a slab, with HSE06 for the band edges that are marked so", "program": "dft", "known_error": "In our tests on ten faces, ionisation energies were on average 0.4 eV off in HSE06 and 0.8 in r²SCAN, and up to 1.1 and 1.7 too low (MgO), and seven faces' affinities 0.3 and 0.4 eV off on average, and up to 0.9 and 1.2; the surface energy is untested."}, "notes": ["The slab's two sides end in the same planes, but their atoms may lie differently, so its energy and stress are their means, and any pair of numbers has one for each.", "The slab is bare and stoichiometric. A learned potential (PET-OMat) chose its cut and starting positions, from which r²SCAN+rVV10 relaxed it, with its middle held. A reconstruction may have been missed.", "The values leave out spin–orbit coupling.", "The remaining notes are on the crystal's structure and ground state.", "The gap in r²SCAN+rVV10 is typically 20 to 30% too narrow, by our tests."], "structure": {"cell": {"a": 7.337, "b": 12.709, "c": 7.361, "beta": 109.6}, "sites": [["Mg", "4a", 0, 0.0821, 0], ["Mg", "4a", 0.0043, 0.2491, 0.5003], ["Hg", "4a", 0.0036, 0.4137, -0.0001], ["Se", "4a", 0.3707, 0.0876, 0.116], ["Se", "4a", 0.3745, 0.2571, 0.6309], ["Se", "4a", 0.3896, 0.4161, 0.1309]], "relaxed_in": "r²SCAN+rVV10", "starting_structure": "a calculated one from the Alexandria database", "slab": {"atoms": 96, "thickness_A": 16.9, "surface_cell": {"a": 12.01, "b": 12.71, "gamma": 90.0}}}, "values": {"mean_surface_energy_J_per_m2": 0.52, "ionisation_energy_eV": [6.17, 6.26], "electron_affinity_eV": [4.44, 4.53], "ionisation_energy_hse06_eV": [6.46, 6.54], "electron_affinity_hse06_eV": [4.26, 4.34], "mean_tensile_surface_stress_averaged_over_directions_N_per_m": 0.2, "outer_atoms_move_out_from_slab_middle_A": [{"Se": 0.18, "Mg": -0.47, "Hg": -0.49}, {"Se": 0.18, "Mg": -0.45, "Hg": -0.55}]}, "ground_state": {"method": "r²SCAN+rVV10", "program": "dft", "energy_above_hull_meV_per_atom": 33, "magnetic_order": "none"}, "notes_on_the_results": {"notes": ["The cut breaks 5.2 Mg–Se (2.56 Å) and 2.6 Hg–Se (2.66 to 2.67 Å) bonds per nm², for the two new faces together."]}, "run_times": {"this_property": ["The learned potential PET-OMat, first guess at the structure, which DFT may not use (12 atoms): 9 s on 4 vCPUs (Intel Xeon).", "The learned potential PET-OMat, screening and relaxations of candidate slabs, 4 runs (at most 128 atoms): from 62 s (1 face) to 3.6 min (15 faces) on 16 vCPUs, summing to 6.8 min.", "r²SCAN+rVV10 relaxation in a fixed cell (24 atoms, 9 k-points, cell with vacuum, 5 steps): 5.2 min on 4 vCPUs (AMD EPYC 7R43).", "r²SCAN+rVV10 relaxation in a fixed cell, 5 runs (cell with vacuum): from 38 s (36 atoms, 9 k-points, 5 steps) to 1.7 min (96 atoms, 3 k-points, 4 steps) on 16 vCPUs (AMD EPYC), summing to 5.7 min.", "r²SCAN+rVV10 single point, 8 runs: from 13 s (12 atoms, 36 k-points) to 3.0 min (24 atoms, 9 k-points, cell with vacuum) on 4 vCPUs, summing to 7.7 min.", "r²SCAN+rVV10 single point, 12 runs: from 26 s (60 atoms, 2 k-points, cell with vacuum) to 4.3 min (36 atoms, 64 k-points, cell with vacuum) on 16 vCPUs (AMD EPYC), summing to 17 min.", "r²SCAN+rVV10 single point with band energies, 3 runs (cell with vacuum): from 59 s (36 atoms, 9 k-points, bands at 20 k-points) to 4.3 min (96 atoms, 4 k-points, bands at 12 k-points) on 16 vCPUs (AMD EPYC), summing to 9.0 min.", "r²SCAN+rVV10 single point with band energies (12 atoms, 3×3×3 k-mesh, bands at 1 k-point): 14 s on 4 vCPUs (AMD EPYC).", "HSE06 single point with band energies (12 atoms, 3×3×3 k-mesh, bands at 2 k-points): 37 s on 16 vCPUs (AMD EPYC).", "HSE06 single point, 3 runs (cell with vacuum): from 4.8 min (60 atoms, 1 k-point) to 53 min (60 atoms, 2 k-points) on 16 vCPUs (AMD EPYC), summing to 63 min.", "Together these used 28 vCPU-hours.", "These runs were for 5 cuts of its faces together."]}}